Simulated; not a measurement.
{"what": "The least recoil energy that knocks Ti off a surface, as in sputtering and in the ion step of plasma atomic layer etching", "surface": "bare TiN(100), then modified (added O: 16 in the cell, or 22.4 per nm²)", "kick": "It's given to the Ti atom, along the outward normal.", "series": "Other records change the material, its ending, the modifier, its coverage, the kicked atoms or the angle.", "method": "Born–Oppenheimer molecular dynamics in plane-wave PAW DFT, with r²SCAN in VASP, a cutoff of 400 eV and no dipole correction. It has a shifted 2×2 mesh, Gaussian smearing of 0.2 eV, whose free energy it follows, and the PAW files N, O and Ti_pv.", "search": "The kicked atoms are given one common velocity, and the rest start still, at 0 K. Velocity Verlet moves them on VASP's forces, with no thermostat and a time step that keeps each move under about 0.1 Å. As bonds stretch, the electrons are solved again from spin-polarised starts, and a lower state is taken. A trial near the threshold then goes back to about where that state became the lower. The energy that it still gains is added to the outward motion of the kicked atoms and their ligands. A trial ends once the leading atom has turned back, or has come clear, with whatever it carries, by 2.5 Å more than the covalent radii's sum and at least 4 Å, or by 0.8 Å less once it's over the whole slab and pulled by under 0.2 eV/Å. One that does neither in 1.6 ps or 700 steps, or that nears the slab's next image, counts as not leaving. One that is clear counts as leaving if it has energy to spare. That is its kinetic energy along the normal, less the binding that remains and the numerical drift of the total energy, of which a hot molecule, or one with atoms that weren't kicked, is charged only its rise's share. The binding comes from the slab and the fragment calculated apart, each neutral and as it stands. Kicks are tried until one that takes it off and one that doesn't lie within 6%. That assumes that a stronger kick never does less, which can fail where the atom runs into others or can take them with it. Where that seemed likely, a weaker kick was tried too.", "limits": "This is one site and one direction, and counts only the first flight. What leaves is taken to be neutral, and the electrons stay in their lowest state that was found. Their total spin is free to change, which a real flight may be too quick for, and would then cost more. There are no vibrations, which would spread the threshold, and no spin–orbit coupling, which would lower it for a heavy open-shell atom. It isn't the ion energy at which sputtering begins, since an ion passes on only part of its energy, and that has to be turned outwards.", "check_against_measurements": "Three thresholds in r²SCAN were checked against electron-beam damage. A threshold's largest part is the energy to free an atom, which was checked by 24 elements' cohesive energies, without zero-point or spin–orbit terms. In r²SCAN those are a mean of 0.36 eV (6%) off, and the differences between elements 0.51 eV (25%), of which 94% have the right sign. The three thresholds meet the marks that were set beforehand, and those differences miss theirs, of 20%. Neither check has a surface of this sort, so it's unchecked.", "slab": "Ti₃₂N₃₂O₁₆, over 71 Å². The slab was cut from the bulk crystal, with 4 atomic layers. The lowest 2 are held at the bulk's places. The modified layer is the lowest, in r²SCAN+rVV10 in our DFT code, of those that learned potentials proposed after 20,412 trial structures. A plasma leaves a layer that is less ordered, and often thicker. Its lattice is r²SCAN+rVV10's, from our DFT code. Its free atoms were relaxed in r²SCAN in VASP, to a largest force of 0.04 eV/Å.", "threshold_in_r²SCAN": {"eV": 14.3, "between_eV": [14.0, 14.77], "found": "where the spare energy vanishes, by interpolation", "the_Ti_leaves_just_above_it_as": "Ti", "ratio_to_the_frozen_removal_energy": 0.99}, "the_kicked_atoms": {"about": "In r²SCAN, before the kick. Bonds are judged by distance, up to 1.25 times the covalent radii's sum, but none is counted between a compound's cations, and only one for an H on a non-metal. Bader's charges scatter by about 0.1 e between like atoms.", "kicked_mass_Da": 47.9, "depth_of_the_Ti_under_the_highest_atom_Å": 2.15, "bonds_to_the_rest_Å": {"Ti–O": [1.75, 1.97, 1.97, 1.97, 1.97]}, "Bader_charges_e": {"the_kicked_Ti": 2.18, "mean_of_the_atoms_that_hold_it": {"O": -1.15}}}, "frozen_removal_energy": {"about": "The energy to take the kicked atoms far away with every atom frozen, theirs and the slab's, as single points on the r²SCAN structure. The slab and the free atoms are each neutral, and each the lowest that a few starting spins led to. The other methods start from r²SCAN's electronic states, and only rVV10 has long-range dispersion. Nothing relaxes, so it's more than a desorption energy.", "eV": {"r²SCAN": 14.54, "r²SCAN+rVV10": 14.82, "PBEsol": 15.18, "RPBE": 13.07}, "the_methods": "agree that it costs energy", "spread_eV": 2.11, "spread_%_of_r²SCAN's": 14.5, "moments_in_r²SCAN_μB": {"free Ti": 4, "the slab that is left": 0.0}, "note": "That is r²SCAN's lowest state of the free atom, but the real one's has 2 unpaired electrons, by ASE's table."}, "trials_in_r²SCAN": [{"kick_eV": 14.0, "outcome": "Ti comes clear, but would fall back", "after_fs": 263, "steps_calculated": 116, "highest_rise_Å": 5.8, "kinetic_energy_along_the_normal_eV": 0.1, "binding_that_remains_eV": 0.37, "spare_eV": -0.48, "drift_of_the_total_energy_%_of_the_kick": 1.5}, {"kick_eV": 14.77, "outcome": "Ti leaves", "after_fs": 140, "steps_calculated": 76, "highest_rise_Å": 5.23, "kinetic_energy_along_the_normal_eV": 1.07, "binding_that_remains_eV": 0.41, "spare_eV": 0.58, "drift_of_the_total_energy_%_of_the_kick": 0.5}, {"kick_eV": 20.65, "outcome": "Ti leaves", "after_fs": 95, "steps_calculated": 68, "highest_rise_Å": 6.0, "kinetic_energy_along_the_normal_eV": 6.45, "binding_that_remains_eV": 0.37, "spare_eV": 6.24, "gained_by_changes_of_spin_state_eV": 0.51, "drift_of_the_total_energy_%_of_the_kick": -0.8}], "the_slowest_flight_that_left": {"about": "In r²SCAN, after the kick of 14.77 eV. The rise, the kinetic energy and the pull are along the normal, for the centre of mass of the kicked atoms with any ligands that hung on them, less any that have broken away. Their moment is that within the PAW spheres, which hold only part of it.", "columns": ["fs", "rise_Å", "kinetic_energy_eV", "the_cell's_potential_energy_eV", "pull_back_eV_per_Å", "moment_μB"], "rows": [[7.18, 0.54, 12.55, 2.16, 5.0, 0.0], [15.03, 1.07, 10.92, 3.31, 2.64, 0.85], [22.0, 1.52, 9.46, 3.91, 3.79, 1.33], [31.2, 2.05, 7.28, 6.23, 4.34, 1.71], [41.99, 2.59, 4.84, 8.23, 4.45, 1.87], [53.05, 3.03, 3.27, 9.51, 2.64, 2.1], [68.0, 3.52, 2.26, 11.03, 1.65, 2.22], [87.58, 4.06, 1.56, 11.13, 0.96, 2.28], [108.37, 4.54, 1.24, 10.65, 0.43, 2.37], [130.83, 5.03, 1.11, 11.37, 0.2, 2.43]], "hardest_pull_eV_per_Å": 5.36, "at_a_rise_of_Å": 0.36, "as_Ti_comes_clear": {"angle_from_the_normal_deg": 4, "kinetic_energy_of_its_sideways_motion_eV": 0.0, "kinetic_energy_of_the_slab_eV": 2.29, "largest_move_of_an_atom_of_the_slab_Å": 0.65}}, "least_energy_of_a_particle_that_could_give_the_kick": {"about": "By the kinematics of one elastic head-on collision, from the r²SCAN threshold. They hold only for one direct hit from behind the atom, as by an electron that has crossed a thin foil, and aren't thresholds for a plasma's ions.", "an_ion_eV": {"He": 50.4, "Ne": 17.2, "Ar": 14.5, "Kr": 15.5, "Xe": 18.3}, "an_electron_keV": 251.0}, "tests_of_the_method": {"The frozen removal energy in r²SCAN on a shifted 4×4 mesh": {"eV": 14.5, "difference_eV": -0.04, "difference_%": -0.3}}, "structure": {"about": "In Å, with atoms counted from 0.", "cell": [[8.449, 0.0, 0.0], [0.0, 8.449, 0.0], [0.0, 0.0, 24.2]], "symbols": ["Ti", "Ti", "Ti", "Ti", "Ti", "Ti", "Ti", "Ti", "N", "N", "N", "N", "N", "N", "N", "N", "Ti", "Ti", "Ti", "Ti", "Ti", "Ti", "Ti", "Ti", "N", "N", "N", "N", "N", "N", "N", "N", "Ti", "Ti", "N", "Ti", "N", "N", "Ti", "Ti", "N", "O", "O", "O", "O", "O", "O", "O", "Ti", "N", "N", "Ti", "Ti", "N", "N", "Ti", "N", "Ti", "N", "N", "Ti", "Ti", "Ti", "Ti", "N", "N", "N", "Ti", "Ti", "N", "N", "O", "O", "O", "O", "O", "O", "O", "O", "O"], "positions": [[2.112, 4.224, 2.0], [4.224, 6.336, 2.0], [2.112, 0.0, 2.0], [4.224, 2.112, 2.0], [6.336, 4.224, 2.0], [0.0, 6.336, 2.0], [6.336, 0.0, 2.0], [0.0, 2.112, 2.0], [4.224, 4.224, 2.0], [6.336, 6.336, 2.0], [4.224, 0.0, 2.0], [6.336, 2.112, 2.0], [0.0, 4.224, 2.0], [2.112, 6.336, 2.0], [0.0, 0.0, 2.0], [2.112, 2.112, 2.0], [4.224, 4.224, 4.112], [6.336, 6.336, 4.112], [4.224, 0.0, 4.112], [6.336, 2.112, 4.112], [0.0, 4.224, 4.112], [2.112, 6.336, 4.112], [0.0, 0.0, 4.112], [2.112, 2.112, 4.112], [6.336, 4.224, 4.112], [0.0, 6.336, 4.112], [6.336, 0.0, 4.112], [0.0, 2.112, 4.112], [2.112, 4.224, 4.112], [4.224, 6.336, 4.112], [2.112, 0.0, 4.112], [4.224, 2.112, 4.112], [6.337, 4.226, 6.43], [8.449, 2.114, 6.264], [2.13, 2.095, 6.182], [4.225, 2.112, 10.086], [4.205, 0.02, 6.181], [4.24, -4.24, 6.191], [4.225, 2.112, 6.43], [4.225, -2.11, 6.26], [-2.128, 2.128, 6.19], [4.222, 2.106, 8.336], [3.991, 0.232, 10.616], [4.439, 4.009, 10.57], [2.341, -6.563, 10.606], [6.115, -6.114, 10.589], [-0.001, 2.107, 12.235], [2.118, 4.228, 12.234], [6.335, -0.001, 6.264], [-0.019, 4.244, 6.181], [0.016, -0.016, 6.19], [1.055, 3.169, 11.199], [2.11, 0.003, 10.086], [2.073, 4.192, 8.261], [4.276, -2.054, 9.415], [8.449, 6.337, 6.431], [2.096, 6.352, 6.191], [3.168, 5.281, 11.211], [4.254, 6.374, 8.261], [6.292, -0.04, 9.418], [10.56, 0.002, 6.431], [10.558, -4.226, 6.261], [5.28, -1.054, 11.198], [6.335, -4.222, 10.086], [6.309, -0.024, 8.262], [8.486, -6.294, 9.419], [-2.095, -2.13, 6.182], [-1.056, 1.057, 11.211], [0.0, -2.113, 10.086], [0.021, 2.139, 8.263], [2.052, -4.277, 9.415], [0.222, -0.223, 10.59], [8.443, 6.333, 8.337], [-0.233, -3.992, 10.617], [1.898, -1.896, 10.57], [2.115, 0.01, 8.336], [6.34, 0.003, 12.235], [6.342, -4.217, 8.336], [-1.884, -2.34, 10.606], [4.223, -2.119, 12.234]], "held_atoms": [0, 1, 2, 3, 4, 5, 6, 7, 8, 9, 10, 11, 12, 13, 14, 15, 16, 17, 18, 19, 20, 21, 22, 23, 24, 25, 26, 27, 28, 29, 30, 31], "kicked_atoms": [35], "direction_of_the_kick": [0, 0, 1], "moves_of_over_0.2_Å_by_the_end_of_the_trial_at_14.77_eV": {"Ti 32": [-0.03, -0.03, 0.25], "Ti 35": [-0.07, -0.08, 5.23], "Ti 38": [0.0, 0.01, 0.24], "O 42": [-0.17, -0.43, 0.29], "O 43": [0.06, 0.57, 0.19], "O 44": [-0.47, -0.15, 0.28], "O 45": [0.57, 0.06, 0.19], "O 46": [-0.01, 0.09, 0.64], "O 47": [-0.02, -0.01, 0.45], "Ti 51": [-0.03, -0.03, 0.48], "Ti 52": [-0.03, -0.02, 0.35], "N 53": [0.18, -0.16, 0.18], "Ti 57": [0.06, 0.05, 0.56], "Ti 60": [0.04, 0.04, 0.3], "Ti 62": [-0.04, -0.03, 0.45], "Ti 63": [-0.02, -0.02, 0.29], "N 64": [-0.18, 0.18, 0.19], "Ti 67": [0.05, 0.06, 0.56], "O 71": [-0.11, -0.02, 0.35], "O 73": [0.06, 0.02, 0.33], "O 74": [-0.02, -0.11, 0.38], "O 75": [-0.08, -0.1, 0.23], "O 76": [-0.01, -0.03, 0.43], "O 77": [0.12, 0.13, 0.22], "O 78": [0.04, 0.05, 0.34], "O 79": [0.1, -0.01, 0.63]}}, "run_times": ["r²SCAN relaxation in VASP (80 atoms): 1,201 s on 32 vCPUs (AMD EPYC).", "single point in VASP (r²SCAN), 7 runs (79 to 80 atoms): 294 to 1,121 s each on 32 vCPUs (AMD EPYC, Intel Xeon).", "single points of a free atom or molecule in VASP, in several spin states (r²SCAN) (1 atoms): 1,972 s on 16 vCPUs (AMD EPYC).", "a leg of a r²SCAN trajectory in VASP, 18 runs (80 atoms): 1,307 to 10,890 s each on 32 vCPUs (AMD EPYC, Intel Xeon).", "single points in VASP (r²SCAN, r²SCAN+rVV10, PBEsol, RPBE), 2 runs (79 to 80 atoms): 486 to 622 s each on 32 vCPUs (AMD EPYC, Intel Xeon).", "single points of a free atom or molecule in VASP, in several spin states (r²SCAN, r²SCAN+rVV10, PBEsol, RPBE) (1 atoms): 1,097 s on 16 vCPUs (AMD EPYC).", "r²SCAN single point in VASP, with Bader's charges by critic2 (80 atoms): 312 s on 32 vCPUs (AMD EPYC)."]}